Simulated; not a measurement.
{"formula": "SrZn2Sb2", "space_group": "P-3m1", "property": "vacancy", "of": {"defect": "Sb vacancy", "ends_as": "Zn on Sb's site beside a vacancy of Zn", "charge": 0}, "method": {"name": "r²SCAN+rVV10 supercell, relaxed in a fixed cell", "program": "dft", "known_error": "In 25 pure metals the vacancy's energy was 0.3 eV from the measured one on average and up to 1.1 eV off; no alloy or metallic compound was checked, and of magnetic compounds only two oxides, whose O vacancies were 0.3 and 0.9 eV too high."}, "notes": ["It is in a supercell of 50 atoms that repeats every 10.9 Å.", "Its cell was run without spin, so no moment was looked for.", "In the compound the chemical potential of Sb is at most its element's, and wherever it is lower, the vacancy costs less by as much.", "The values leave out spin–orbit coupling."], "caution": "The crystal's structure or ground state is in some doubt; see the notes after the results.", "values": {"formation_energy_with_its_atom_put_in_its_element_eV": 2.72, "the_same_with_no_atom_moved_eV": 3.32, "element_as": "rhombohedral Sb (space group R-3m)", "change_of_net_moment_muB": null}, "structure": {"cell": {"a": 4.486, "c": 7.684}, "sites": [["Sr", "1a", 0, 0, 0], ["Zn", "2d", "1/3", "2/3", 0.3669], ["Sb", "2d", "1/3", "2/3", 0.729]], "relaxed_in": "r²SCAN+rVV10", "starting_structure": "a measured one from the Crystallography Open Database"}, "ground_state": {"method": "r²SCAN+rVV10", "program": "dft", "energy_above_hull_meV_per_atom": 0, "magnetic_order": "none"}, "notes_on_the_results": {"notes": ["Relaxing moves the nearest atoms: 4 Zn by 0.04 to 2.17 Å inwards. One Zn atom moves into the empty site and leaves its own, so the defect is an antisite beside a vacancy of Zn. The distances that shorten by 0.4 Å or more, to under 3.6 Å, are 3 Zn–Zn from 3.30 to 2.56 Å.", "A learned potential (PET-OMat) gave DFT its first guess, and found no other low minimum by pushing the atoms around this vacancy. From the undistorted crystal, DFT reached the same energy.", "The remaining notes are on the crystal's structure and ground state.", "Learned potentials relaxed some other structures of this formula and put them higher, and DFT didn't calculate them, so one may still be lower.", "The ground state's bands, in r²SCAN+rVV10, touch or overlap only slightly, and that functional can close a real gap."]}, "run_times": {"this_property": ["The learned potential PET-OMat, relaxations of a supercell with a vacancy (49 atoms, 1 defect position): 46 s on 16 vCPUs (AMD EPYC).", "r²SCAN+rVV10 relaxation in a fixed cell, 3 runs (18 k-points): from 67 s (50 atoms, 5 steps) to 2.9 min (49 atoms, 12 steps) on 16 vCPUs (AMD EPYC), summing to 6.1 min.", "r²SCAN+rVV10 single point, 3 runs: from 26 s (5 atoms, 1,200 k-points) to 4.2 min (49 atoms, 120 k-points) on 16 vCPUs (AMD EPYC), summing to 5.5 min.", "r²SCAN+rVV10 single point (5 atoms, 180 k-points): 10 s on 4 vCPUs (AMD EPYC).", "Together these used 3.3 vCPU-hours.", "Its runs, timed or not, include those on the perfect crystal, but not any shared ones behind its element's energy."]}}